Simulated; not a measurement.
{"formula": "Lu3Y5O12", "space_group": "P1", "property": "piezoelectric response", "method": {"name": "r²SCAN, from the Berry phases and stresses of strained cells, the Born charges and the vibrations at Γ, at 0 K", "program": "dft", "known_error": "In our tests of r²SCAN on three crystals like wurtzite, d₃₃ was 2 to 20% from the measured one, and a soft crystal's coefficients, or those whose electrons' and atoms' parts largely cancel, can be much further off."}, "notes": ["The coefficients are the independent ones of one domain, in Voigt's notation, with x along a and y in the plane of a and b. e is for a held strain, and d for a free crystal. Both change sign in the inverted crystal.", "The remaining notes are on the crystal's structure and ground state.", "The gap in r²SCAN is typically 20 to 30% too narrow, by our tests."], "caution": "Some of these results are doubtful; see the notes after them.", "values": {"largest_longitudinal_e_C_per_m2": 0.06, "largest_longitudinal_d_pC_per_N": 0.3, "largest_shear_d_pC_per_N": 0.4, "size_of_hydrostatic_d_pC_per_N": 0.2, "largest_longitudinal_g_mV_m_per_N": 2.4, "largest_thickness_coupling_k2_percent": 0.0, "largest_shear_thickness_coupling_k2_percent": 0.0, "largest_clamped_film_e31f_C_per_m2": 0.04, "largest_harvesting_figure_GPa": 0.01, "e_C_per_m2": {"e11": 0.01, "e12": -0.01, "e13": 0.0, "e14": 0.0, "e15": 0.0, "e16": 0.0, "e21": 0.02, "e22": 0.05, "e23": 0.0, "e24": -0.01, "e25": -0.01, "e26": -0.02, "e31": -0.01, "e32": -0.01, "e33": -0.02, "e34": 0.01, "e35": 0.01, "e36": -0.01}, "d_pC_per_N": {"d11": 0.1, "d12": -0.1, "d13": 0.0, "d14": 0.0, "d15": 0.0, "d16": 0.0, "d21": 0.1, "d22": 0.2, "d23": -0.1, "d24": -0.1, "d25": -0.1, "d26": -0.3, "d31": 0.0, "d32": 0.0, "d33": -0.1, "d34": 0.1, "d35": 0.1, "d36": -0.1}}, "structure": {"cell": {"a": 9.106, "b": 9.097, "c": 9.114, "alpha": 109.45, "beta": 109.54, "gamma": 109.42}, "sites": [["Lu", "1a", 0, 0, 0], ["Lu", "1a", 0.0335, 0.8156, 0.2806], ["Lu", "1a", 0.2481, 0.7827, 0.9656], ["Lu", "1a", 0.314, 0.2822, 0.5297], ["Lu", "1a", 0.533, 0.7504, 0.7176], ["Lu", "1a", 0.8152, 0.2813, 0.0314], ["Y", "1a", 0.0323, 0.315, 0.782], ["Y", "1a", 0.0653, 0.564, 0.4988], ["Y", "1a", 0.2815, 0.5325, 0.2494], ["Y", "1a", 0.2835, 0.0317, 0.7475], ["Y", "1a", 0.5009, 0.5013, 0.9977], ["Y", "1a", 0.5302, 0.2482, 0.2148], ["Y", "1a", 0.5627, 0.0638, 0.4984], ["Y", "1a", 0.7519, 0.7831, 0.4685], ["Y", "1a", 0.7823, 0.5343, 0.7528], ["Y", "1a", 0.7819, 0.0306, 0.2456], ["O", "1a", 0.0103, 0.5241, 0.7083], ["O", "1a", 0.0131, 0.7931, 0.5188], ["O", "1a", 0.026, 0.7645, 0.0243], ["O", "1a", 0.0384, 0.5629, 0.2333], ["O", "1a", 0.0533, 0.2588, 0.0108], ["O", "1a", 0.0565, 0.0769, 0.2795], ["O", "1a", 0.2403, 0.2614, 0.7339], ["O", "1a", 0.2458, 0.0407, 0.9849], ["O", "1a", 0.2727, 0.4885, 0.4783], ["O", "1a", 0.2932, 0.5785, 0.0209], ["O", "1a", 0.3095, 0.0199, 0.5048], ["O", "1a", 0.3288, 0.8035, 0.7645], ["O", "1a", 0.5073, 0.9856, 0.2133], ["O", "1a", 0.5105, 0.8033, 0.4935], ["O", "1a", 0.5218, 0.5017, 0.2592], ["O", "1a", 0.5402, 0.3045, 0.4786], ["O", "1a", 0.5511, 0.5452, 0.7886], ["O", "1a", 0.5562, 0.2713, 0.9763], ["O", "1a", 0.7394, 0.0008, 0.9742], ["O", "1a", 0.7563, 0.7614, 0.2058], ["O", "1a", 0.7706, 0.2926, 0.7839], ["O", "1a", 0.7958, 0.7757, 0.7222], ["O", "1a", 0.8136, 0.3018, 0.2888], ["O", "1a", 0.8238, 0.0638, 0.518]], "relaxed_in": "r²SCAN", "starting_structure": "a guess, made by putting other elements into another crystal's structure, and relaxing or resizing it with learned potentials"}, "ground_state": {"method": "r²SCAN", "program": "dft", "energy_above_hull_meV_per_atom": 2, "magnetic_order": "none"}, "notes_on_the_results": {"notes": ["Elastic constants, with the atoms free and no field: C₁₁ = 259, C₁₂ = 104, C₁₃ = 102, C₂₂ = 250, C₂₃ = 110, C₃₃ = 252, C₄₄ = 71.7, C₅₅ = 64.6 and C₆₆ = 64.5 GPa, among others.", "The longitudinal e is largest in size along (x, y, z) = (−0.31, 0.95, −0.10), at +0.06 C/m². Of that, 0.00 comes from the electrons with the atoms held, and +0.06 from the atoms' shifts, to which the vibration at 284 cm⁻¹ (68% O and 27% Y, by kinetic energy) gives +0.07.", "A plate's most nearly longitudinal thickness vibration has a coupling k² of under 0.1%, however the plate is cut. A shear thickness vibration's k² is under 0.1% in any cut.", "In a film that its substrate holds in the plane, the transverse coefficient e₃₁,f, which is the charge on its faces for a stretch in the plane, is up to 0.04 C/m² in size, with the film's normal along (x, y, z) = (0.58, 0.78, 0.24). The harvesting figure e₃₁,f²/ε is under 0.1 GPa.", "In size, the largest longitudinal d is 0.3 pC/N, along (x, y, z) = (−0.35, 0.94, 0.00). The largest voltage coefficient g of a plate with electrodes on its faces, which is d over the free crystal's permittivity, both along its normal, is 2.4 mV m/N, along (x, y, z) = (−0.35, 0.94, 0.00). The largest shear coefficient of any cut is 0.4 pC/N in size, with the field along (x, y, z) = (0.00, 0.88, 0.47), and the shear in a plane that contains the field. The hydrostatic coefficient, which is the polarisation that an equal pressure on all sides gives, is 0.2 pC/N in size.", "No total e here reaches 0.1 C/m², and two programs' values can differ by 0.02 C/m², so e and the figures that follow from it are rough."]}, "run_times": {"this_property": ["r²SCAN DFPT Γ-point phonons, permittivity and Born charges with their ground state (40 atoms, 3×3×3 k-mesh, further k-points of its own for the field's response): 16 min on 16 vCPUs (Intel Xeon).", "r²SCAN single point with Berry-phase polarisation, 13 runs (40 atoms, 3×3×3 k-mesh): 29 to 61 s each on 16 vCPUs (Intel Xeon), summing to 9.2 min.", "Together these used 6.7 vCPU-hours."]}}